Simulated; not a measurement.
{"molecule": "MoClBr", "what": "How bromochloromolybdenum ionises, takes up an electron and breaks into ions, in the gas", "formula": "BrClMo", "about": "Each species is calculated as one molecule in vacuum, in its lowest form found. Molecules are chosen to fill series, and some have never been made.", "series": ["The ions of MClBr, in the gas", "The ions of MoBrX, in the gas", "The ions of MoClX, in the gas", "The ions of MoOₙClBr, in the gas", "The ions of MoClₙBr, in the gas", "The ions of MoCl₂₋ₙBrₙ, in the gas", "The ions of MoClBrₙ, in the gas", "Ions by the loss of Cl from MClBr, in the gas", "Ions by the loss of X from MoBrX, in the gas", "Ions by the loss of Cl from MoClX, in the gas", "Ions by the loss of Cl from MoOₙClBr, in the gas", "Ions by the loss of Cl from MoClₙBr, in the gas", "Ions by the loss of Cl from MoClBrₙ, in the gas", "Ions by the loss of Br from MClBr, in the gas", "Ions by the loss of Br from MoBrX, in the gas", "Ions by the loss of X from MoClX, in the gas", "Ions by the loss of Br from MoOₙClBr, in the gas", "Ions by the loss of Br from MoClₙBr, in the gas", "Ions by the loss of Br from MoClBrₙ, in the gas"], "method": {"program": "PySCF 2.15.1, with density fitting. Our own code converges most of its orbitals, by direct minimisation, moves the atoms, and does some of its sums in a faster order.", "structures": "Relaxed in ωB97X-D3(BJ) and def2-TZVP (def2-SVP on C and H past 12 atoms), with core potentials beyond Kr, and with diffuse s and p functions for an anion. Differences of its forces gave the harmonic vibrations. Hirshfeld's charges and spins rest on spherical, spin-restricted Hartree–Fock atoms in their ground configurations, with fractional fillings.", "search": "A neutral's shapes, conformers and spins were searched with the learned potential OrbMol-v2, and then with DFT. Each ion was relaxed in its likely spins, first in def2-SVP, from the neutral's structure, from forms that the potential proposed and, with up to 8 atoms, from stretched and bent ones. It's the lowest form that any start reached, even if its bonds changed. Other isomers weren't searched for, and may lie lower.", "energies": "Differences of single points on those structures, with all electrons and scalar relativity (X2C), in x2c-TZVPPall with diffuse s, p and d functions (on H, x2c-TZVPall with a diffuse s). Each electronic state is the lowest found in ωB97X-D3(BJ), and the other methods start from it. Open shells are unrestricted, and so is a singlet where that was found to lower it. The main method is ωB97M-V, whose VV10 term is added after convergence, and B2GP-PLYP is a double hybrid. Each species has the spin that is lowest in ωB97M-V, unless all three other functionals put another lower. PBE0, and r²SCAN more so, tend to spread a hole or an extra electron too widely, which makes such ions too stable. An anion counts only if it holds its electron, in ωB97M-V and at its own structure, since the energy of one that doesn't depends on the basis.", "CCSD(T)": "On BHandHLYP's determinant of the same state, in x2c-QZVPPall with diffuse s to f functions (on H, x2c-TZVPPall with diffuse s and p). The empty orbitals are cut to the natural ones with fillings over about 10⁻⁴, and MP2 adds the rest. The valence is correlated, with the outer core of groups 1 to 12 and the filled d shell of groups 13 and 14. It isn't extrapolated to a complete basis.", "shared_terms": "Every method's value includes the same spin–orbit shift, from two-component X2C with Boettger's screening, in a split-valence basis, with 30% exact and 70% non-collinear Slater exchange, whose spin part is scaled where a transition metal's spin would otherwise change. In tests that scaling itself lowered a state by up to 0.14 eV (2% of an ionisation energy), and which states had it isn't recorded. The shift can also miss much of a degenerate level's lowering, which matters most in small radicals of heavy metals. Adiabatic values and thresholds are for 0 K, with the same unscaled zero-point energies. Vertical ones have none. An affinity is positive where the anion lies below the neutral.", "neutrals_whose_search_was_refined_in_PBE0-D3(BJ)_in_dft": ["MoBr", "MoCl"]}, "checks_against_measurements": ["On 24 measured vertical ionisation energies of transition metals' compounds (d⁰ and d¹⁰ halides and oxides, metallocenes and two carbonyls), ωB97M-V is off by a mean of 0.22 eV (2.3%), which passes the limit of 5% that was set beforehand, as do its trends. It had no case like this one, so this counts as unchecked.", "On 23 measured adiabatic ionisation energies of transition metals' compounds (small oxides, carbonyls, Cp compounds and three monofluorides), ωB97M-V is off by a mean of 0.22 eV (2.9%), which passes the limit of 5% that was set beforehand, as do its trends. It had no case like this one, so this counts as unchecked.", "On 36 measured adiabatic electron affinities of transition metals' compounds (mostly oxides and carbonyls, with only two halides), ωB97M-V is off by a mean of 0.20 eV (9.8%), which passes the limit of 12% that was set beforehand, as do its trends. It had no case like this one, so this counts as unchecked.", "On 14 measured vertical detachment energies (two thirds of them of metal halides' closed-shell anions), ωB97M-V is off by a mean of 0.13 eV (2.7%), but that is too few to judge. It gave no value for 1 more. Its mean signed error is -2.0%, and its largest is 0.22 eV. Its differences between related molecules are 17% off, and 5 of the 5 that are clearly not zero have the right sign. The other methods' mean errors are PBE0-D3(BJ) 11.1% on 14, r²SCAN-D4 15.0% on 14, B2GP-PLYP-D3(BJ) 5.4% on 14, CCSD(T) 1.2% on 14.", "On 16 measured thresholds of dissociative ionisation (of halomethanes, three hydrides and three carbonyls), ωB97M-V is off by a mean of 0.25 eV (2.1%), which passes the limit of 3% that was set beforehand, as do its trends. It had no case like this one, so this counts as unchecked.", "Vertical affinities and the other thresholds have no check of their own."], "check_of_the_search": "120 of these molecules, of up to 25 atoms, were drawn at random and calculated again from other starts, with twice the search. Of 63 main-group ones, 59 kept their ionisation energies and adiabatic affinity within 0.05 eV (about 0.5% of an ionisation energy), and in 1 a value changed by over 0.2 eV or only one search found the ion. Of 57 with a transition metal, 54 kept their ionisation energies and adiabatic affinity within 0.05 eV (about 0.5% of an ionisation energy), and in none a value changed by over 0.2 eV or only one search found the ion.", "check_in_a_second_code": "Psi4 1.11 repeated ωB97M-V's single points for 56 small molecules drawn at random, from its own first guess and with no search for the electronic state. Of 99 adiabatic ionisation energies and affinities, 88 agree within 0.02 eV (about 0.2% of an ionisation energy, or 1% of an affinity), and 9 differ by over 0.1 eV. In 8 of those Psi4's total energies are the higher, as they would be if it stopped in a higher state. The median difference is 0.3 meV. ", "doubts": ["Some of these results are doubtful; see the notes after them."], "ionisation": {"vertical_ionisation_energy": {"eV": {"ωB97M-V": 8.8, "PBE0-D3(BJ)": 8.69, "r²SCAN-D4": 8.53, "B2GP-PLYP-D3(BJ)": 8.59, "CCSD(T)": 8.65}, "agreement": "They agree on its sign, and span 0.27 eV (3% of ωB97M-V's).", "of_which_eV": {"spin–orbit": -0.02}}, "adiabatic_ionisation_energy": {"eV": {"ωB97M-V": 8.61, "PBE0-D3(BJ)": 8.53, "r²SCAN-D4": 8.41, "B2GP-PLYP-D3(BJ)": 8.43, "CCSD(T)": 8.52}, "agreement": "They agree on its sign, and span 0.20 eV (2% of ωB97M-V's).", "of_which_eV": {"zero-point": 0.01, "spin–orbit": -0.01}}, "the_ion's_relaxation_from_the_neutral's_structure_in_ωB97M-V_eV": -0.19, "the_orbital_that_is_emptied_in_ωB97M-V": {"percent_on": {"Mo 4d": 64, "Br 4p": 19, "Cl 3p": 14}, "rms_radius_Å": 1.7, "without_that_electron_it_is_a": "quartet"}}, "attachment": {"vertical_electron_affinity": {"eV": {"ωB97M-V": 1.8, "PBE0-D3(BJ)": 1.83, "r²SCAN-D4": 1.8, "B2GP-PLYP-D3(BJ)": 1.77, "CCSD(T)": 1.86}, "agreement": "They agree on its sign, and span 0.09 eV (5% of ωB97M-V's).", "of_which_eV": {"spin–orbit": 0.0}}, "adiabatic_electron_affinity": {"eV": {"ωB97M-V": 2.47, "PBE0-D3(BJ)": 2.49, "r²SCAN-D4": 2.44, "B2GP-PLYP-D3(BJ)": 2.46, "CCSD(T)": 2.57}, "agreement": "They agree on its sign, and span 0.13 eV (5% of ωB97M-V's).", "of_which_eV": {"zero-point": 0.01, "spin–orbit": -0.01}}, "anion's_vertical_detachment_energy": {"eV": {"ωB97M-V": 2.79, "PBE0-D3(BJ)": 2.82, "r²SCAN-D4": 2.75, "B2GP-PLYP-D3(BJ)": 2.77, "CCSD(T)": 2.82}, "agreement": "They agree on its sign, and span 0.07 eV (3% of ωB97M-V's).", "of_which_eV": {"spin–orbit": -0.08}}, "the_ion's_relaxation_from_the_neutral's_structure_in_ωB97M-V_eV": -0.67, "the_extra_electron's_orbital_in_the_relaxed_anion_in_ωB97M-V": {"percent_on": {"Mo 4d": 76, "Br 4p": 12, "Cl 3p": 10}, "rms_radius_Å": 1.6, "without_that_electron_it_is_a": "quintet"}}, "breaking": {"a_threshold_is": "The least energy that an electron has to bring, for two parts at rest in their lowest forms. An ion can appear later than that, since no barrier or rate of breaking is calculated, and attachment happens only at the molecule's resonances, which aren't calculated either. A negative threshold means that the step gives out energy. To break a bond into neutrals or an ion pair, an electron usually has to excite the molecule first, which can take several eV more than the energy given. Only the breaks that are listed were calculated, and another, such as one within a ligand or the loss of H2 or HX, may need less.", "breaks": [{"parts": [{"species": "MoBr", "name": "molybdenum monobromide", "spins": {"MoBr": "sextet", "MoBr⁺": "quintet", "MoBr⁻": "septet"}, "in_ωB97M-V_eV": {"adiabatic ionisation energy": 7.95, "adiabatic electron affinity": 1.24}}, {"species": "Cl", "name": "chlorine atom", "spins": {"Cl": "doublet", "Cl⁺": "triplet", "Cl⁻": "singlet"}, "in_ωB97M-V_eV": {"adiabatic ionisation energy": 12.99, "adiabatic electron affinity": 3.59}}], "thresholds": [{"bond dissociation energy at 0 K": "MoClBr → MoBr + Cl", "eV": {"ωB97M-V": 3.9, "PBE0-D3(BJ)": 3.86, "r²SCAN-D4": 3.94, "B2GP-PLYP-D3(BJ)": 3.92, "CCSD(T)": 3.88}, "agreement": "They agree on its sign, and span 0.08 eV (2% of ωB97M-V's).", "of_which_eV": {"zero-point": -0.03, "spin–orbit": -0.03}}, {"dissociative ionisation": "e⁻ + MoClBr → MoBr⁺ + Cl + 2 e⁻", "eV": {"ωB97M-V": 11.85, "PBE0-D3(BJ)": 11.95, "r²SCAN-D4": 12.18, "B2GP-PLYP-D3(BJ)": 11.9, "CCSD(T)": 11.98}, "agreement": "They agree on its sign, and span 0.33 eV (3% of ωB97M-V's).", "of_which_eV": {"zero-point": -0.03, "spin–orbit": -0.14}, "dissociation_energy_of_MoClBr⁺_into_these_in_ωB97M-V_eV": 3.24}, {"dissociative ionisation": "e⁻ + MoClBr → MoBr + Cl⁺ + 2 e⁻", "eV": {"ωB97M-V": 16.89, "PBE0-D3(BJ)": 16.84, "r²SCAN-D4": 16.97, "B2GP-PLYP-D3(BJ)": 16.8, "CCSD(T)": 16.78}, "agreement": "They agree on its sign, and span 0.19 eV (1% of ωB97M-V's).", "of_which_eV": {"zero-point": -0.03, "spin–orbit": -0.01}, "dissociation_energy_of_MoClBr⁺_into_these_in_ωB97M-V_eV": 8.27}, {"dissociative attachment": "e⁻ + MoClBr → MoBr⁻ + Cl", "eV": {"ωB97M-V": 2.66, "PBE0-D3(BJ)": 2.6, "r²SCAN-D4": 2.64, "B2GP-PLYP-D3(BJ)": 2.72, "CCSD(T)": 2.52}, "agreement": "They agree on its sign, and span 0.20 eV (8% of ωB97M-V's).", "of_which_eV": {"zero-point": -0.04, "spin–orbit": -0.03}, "dissociation_energy_of_MoClBr⁻_into_these_in_ωB97M-V_eV": 5.13}, {"dissociative attachment": "e⁻ + MoClBr → MoBr + Cl⁻", "eV": {"ωB97M-V": 0.31, "PBE0-D3(BJ)": 0.34, "r²SCAN-D4": 0.37, "B2GP-PLYP-D3(BJ)": 0.41, "CCSD(T)": 0.36}, "agreement": "They agree on its sign, and span 0.10 eV (32% of ωB97M-V's).", "of_which_eV": {"zero-point": -0.03, "spin–orbit": 0.01}, "dissociation_energy_of_MoClBr⁻_into_these_in_ωB97M-V_eV": 2.79}, {"ion pair": "e⁻ + MoClBr → MoBr⁺ + Cl⁻ + e⁻", "eV": {"ωB97M-V": 8.27, "PBE0-D3(BJ)": 8.43, "r²SCAN-D4": 8.61, "B2GP-PLYP-D3(BJ)": 8.39, "CCSD(T)": 8.46}, "agreement": "They agree on its sign, and span 0.34 eV (4% of ωB97M-V's).", "of_which_eV": {"zero-point": -0.03, "spin–orbit": -0.1}}]}, {"parts": [{"species": "MoCl", "name": "molybdenum monochloride", "spins": {"MoCl": "sextet", "MoCl⁺": "quintet", "MoCl⁻": "septet"}, "in_ωB97M-V_eV": {"adiabatic ionisation energy": 7.99, "adiabatic electron affinity": 1.12}}, {"species": "Br", "name": "bromine atom", "spins": {"Br": "doublet", "Br⁺": "triplet", "Br⁻": "singlet"}, "in_ωB97M-V_eV": {"adiabatic ionisation energy": 11.71, "adiabatic electron affinity": 3.23}}], "thresholds": [{"bond dissociation energy at 0 K": "MoClBr → MoCl + Br", "eV": {"ωB97M-V": 3.26, "PBE0-D3(BJ)": 3.32, "r²SCAN-D4": 3.39, "B2GP-PLYP-D3(BJ)": 3.39, "CCSD(T)": 3.31}, "agreement": "They agree on its sign, and span 0.13 eV (4% of ωB97M-V's).", "of_which_eV": {"zero-point": -0.02, "spin–orbit": -0.14}}, {"dissociative ionisation": "e⁻ + MoClBr → MoCl⁺ + Br + 2 e⁻", "eV": {"ωB97M-V": 11.25, "PBE0-D3(BJ)": 11.46, "r²SCAN-D4": 11.7, "B2GP-PLYP-D3(BJ)": 11.43, "CCSD(T)": 11.46}, "agreement": "They agree on its sign, and span 0.45 eV (4% of ωB97M-V's).", "of_which_eV": {"zero-point": -0.02, "spin–orbit": -0.2}, "dissociation_energy_of_MoClBr⁺_into_these_in_ωB97M-V_eV": 2.64}, {"dissociative ionisation": "e⁻ + MoClBr → MoCl + Br⁺ + 2 e⁻", "eV": {"ωB97M-V": 14.97, "PBE0-D3(BJ)": 15.07, "r²SCAN-D4": 15.2, "B2GP-PLYP-D3(BJ)": 15.06, "CCSD(T)": 14.99}, "agreement": "They agree on its sign, and span 0.23 eV (2% of ωB97M-V's).", "of_which_eV": {"zero-point": -0.02, "spin–orbit": -0.2}, "dissociation_energy_of_MoClBr⁺_into_these_in_ωB97M-V_eV": 6.35}, {"dissociative attachment": "e⁻ + MoClBr → MoCl⁻ + Br", "eV": {"ωB97M-V": 2.14, "PBE0-D3(BJ)": 2.18, "r²SCAN-D4": 2.21, "B2GP-PLYP-D3(BJ)": 2.32, "CCSD(T)": 2.09}, "agreement": "They agree on its sign, and span 0.23 eV (11% of ωB97M-V's).", "of_which_eV": {"zero-point": -0.03, "spin–orbit": -0.14}, "dissociation_energy_of_MoClBr⁻_into_these_in_ωB97M-V_eV": 4.61}, {"dissociative attachment": "e⁻ + MoClBr → MoCl + Br⁻", "eV": {"ωB97M-V": 0.03, "PBE0-D3(BJ)": 0.06, "r²SCAN-D4": 0.06, "B2GP-PLYP-D3(BJ)": 0.16, "CCSD(T)": 0.05}, "agreement": "They leave its sign open, as one is within 0.05 eV of zero, and span 0.13 eV.", "of_which_eV": {"zero-point": -0.02, "spin–orbit": 0.01}, "dissociation_energy_of_MoClBr⁻_into_these_in_ωB97M-V_eV": 2.5}, {"ion pair": "e⁻ + MoClBr → MoCl⁺ + Br⁻ + e⁻", "eV": {"ωB97M-V": 8.02, "PBE0-D3(BJ)": 8.19, "r²SCAN-D4": 8.37, "B2GP-PLYP-D3(BJ)": 8.19, "CCSD(T)": 8.2}, "agreement": "They agree on its sign, and span 0.35 eV (4% of ωB97M-V's).", "of_which_eV": {"zero-point": -0.02, "spin–orbit": -0.04}}]}], "notes": ["In ωB97M-V the lowest dissociative ionisation here is e⁻ + MoClBr → MoCl⁺ + Br + 2 e⁻, at 11.25 eV. It's the lowest in the other methods too.", "In ωB97M-V the lowest dissociative attachment here is e⁻ + MoClBr → MoCl + Br⁻, at 0.03 eV. It's the lowest in the other methods too."]}, "structures": [{"species": "MoClBr", "spin": "quintet", "⟨S²⟩_in_ωB97M-V": 6.02, "spins_relaxed": ["singlet", "triplet", "quintet"], "starts_relaxed": {"by the learned potential": 26, "by DFT": 15}, "in_ωB97X-D3(BJ)": {"parts": [{"part": "Mo", "count": 1, "Hirshfeld_charge_e": 0.48, "Hirshfeld_spin": 3.75}, {"part": "Cl", "count": 1, "distances_Å": {"Mo–Cl": 2.264}, "Hirshfeld_charge_e": -0.25, "Hirshfeld_spin": 0.13}, {"part": "Br", "count": 1, "distances_Å": {"Mo–Br": 2.405}, "Hirshfeld_charge_e": -0.23, "Hirshfeld_spin": 0.12}], "angles_degrees": {"Br–Mo–Cl": [131]}, "zero_point_energy_eV": 0.047, "harmonic_wavenumbers_cm⁻¹": "63 287 412", "atoms_Å": "Mo 0.000 0.000 0.000; Cl -0.577 -2.188 0.053; Br 1.853 1.152 1.011"}}, {"species": "MoClBr⁺", "spin": "quartet", "⟨S²⟩_in_ωB97M-V": 3.78, "spins_relaxed": ["doublet", "quartet", "sextet"], "starts_relaxed": {"by the learned potential": 60, "by DFT": 18}, "in_ωB97X-D3(BJ)": {"parts": [{"part": "Mo", "count": 1, "Hirshfeld_charge_e": 0.87, "Hirshfeld_spin": 2.88}, {"part": "Cl", "count": 1, "distances_Å": {"Mo–Cl": 2.16}, "Hirshfeld_charge_e": 0.03, "Hirshfeld_spin": 0.07}, {"part": "Br", "count": 1, "distances_Å": {"Mo–Br": 2.294}, "Hirshfeld_charge_e": 0.1, "Hirshfeld_spin": 0.04}], "angles_degrees": {"Br–Mo–Cl": [128]}, "zero_point_energy_eV": 0.057, "harmonic_wavenumbers_cm⁻¹": "74 350 494", "atoms_Å": "Mo 0.000 0.000 0.000; Cl -0.586 -2.079 0.045; Br 1.781 0.985 1.059"}}, {"species": "MoClBr⁻", "spin": "sextet", "⟨S²⟩_in_ωB97M-V": 8.76, "spins_relaxed": ["doublet", "quartet", "sextet"], "starts_relaxed": {"by the learned potential": 60, "by DFT": 12}, "in_ωB97X-D3(BJ)": {"parts": [{"part": "Mo", "count": 1, "Hirshfeld_charge_e": 0.01, "Hirshfeld_spin": 4.7}, {"part": "Cl", "count": 1, "distances_Å": {"Mo–Cl": 2.429}, "Hirshfeld_charge_e": -0.5, "Hirshfeld_spin": 0.15}, {"part": "Br", "count": 1, "distances_Å": {"Mo–Br": 2.569}, "Hirshfeld_charge_e": -0.51, "Hirshfeld_spin": 0.16}], "angles_degrees": {"Br–Mo–Cl": [180]}, "zero_point_energy_eV": 0.039, "harmonic_wavenumbers_cm⁻¹": "56 58 204 306", "atoms_Å": "Mo 0.000 0.000 0.000; Cl -1.339 -1.975 -0.454; Br 1.413 2.091 0.481"}}], "notes_on_the_results": {"doubts": ["The quintet of MoCl⁻ lies too close to its septet to be sure of its spin."]}, "run_times": ["search over shapes, conformers and spins, with the learned potential OrbMol-v2 (3 atoms): 12 s on 4 vCPUs (AMD EPYC).", "ωB97X-D3(BJ) relaxations of a neutral species, with its vibrations, and its single points in four functionals and with spin–orbit coupling, and its ions at that structure, its Hartree–Fock orbitals and its dipole in small fields, in PySCF, 5 runs (1 to 3 atoms): 18 to 995 s each on 4 vCPUs (AMD EPYC).", "CCSD(T) in a quadruple-zeta basis, in PySCF, 12 runs (2 to 3 atoms): 37 to 489 s each on 8 vCPUs (AMD EPYC, Intel Xeon).", "search over the ions' shapes, conformers and spins, with the learned potential OrbMol-v2 (3 atoms): 22 s on 4 vCPUs (Intel Xeon).", "ωB97X-D3(BJ) relaxations of a cation, with its vibrations, and its single points in four functionals and with spin–orbit coupling, in PySCF, 5 runs (1 to 3 atoms): 14 to 578 s each on 4 vCPUs (AMD EPYC).", "ωB97X-D3(BJ) relaxations of an anion, with its vibrations, and its single points in four functionals and with spin–orbit coupling, in PySCF, 5 runs (1 to 3 atoms): 13 to 717 s each on 4 vCPUs (AMD EPYC).", "CCSD(T) in a quadruple-zeta basis, in PySCF, 6 runs (1 atoms): 6 to 16 s each on 4 vCPUs (AMD EPYC)."]}